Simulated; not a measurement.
{"formula": "IrZnSn", "space_group": "P4/nmm", "property": "Mössbauer parameters", "of": {"nucleus": "119Sn"}, "method": {"name": "r²SCAN", "program": "dft", "known_error": "In our tests its isomer shifts missed 27 measured ones by 0.12 mm/s on average, and its splittings were typically a quarter off, and too large for tin(II)."}, "notes": ["The parameters are for atoms at rest. Velocities are for the γ ray of 23.87 keV. The splitting has the sign of eQVzz, for the excited level's tabulated quadrupole moment Q of −132 mb (Stone, IAEA, INDC(NDS)-0833, 2021).", "The isomer shift is against CaSnO₃ or SnO₂, from the density at the nucleus by a straight line that is fitted to the measured shifts of 27 sites. How well it ranks similar crystals hasn't been tested.", "Spin–orbit coupling is left out, which can move the gradients at and beside Ir and Sn. In our tests it moved some heavy elements' by next to nothing, and Bi's in Bi₂Se₃ by over half."], "values": {"sites": {"Sn": {"isomer_shift_mm_per_s": 1.86, "quadrupole_splitting_mm_per_s": 1.4, "Vzz_1e21_V_per_m2": -16.9, "asymmetry": 0, "Vzz_axis": "along c (towards a neighbouring Zn)"}}}, "structure": {"origin_choice": 2, "cell": {"a": 4.24, "c": 5.987}, "sites": [["Ir", "2a", 0.75, 0.25, 0], ["Zn", "2c", 0.25, 0.25, 0.2621], ["Sn", "2c", 0.25, 0.25, 0.7101]], "relaxed_in": "r²SCAN", "starting_structure": "a calculated one from the Alexandria database"}, "ground_state": {"method": "r²SCAN", "program": "dft", "energy_above_hull_meV_per_atom": 67, "magnetic_order": "none"}, "notes_on_the_results": {"notes": ["By Löwdin's projections, Sn's valence shell holds 1.62 s and 3.00 p electrons, of which the p orbital along the axis of Vzz holds 1.14 electrons, and the two across it 0.93 each on average. These counts move charge from anions to cations, so they compare only between sites with like neighbours, and to about 0.03 electron. In our tests such counts followed large changes of a gradient, but not always those of about 10%. In a few test crystals an s electron was worth about +3.6 mm/s of shift, and a p electron −0.4."]}, "run_times": {"this_property": ["r²SCAN single point with electric field gradients (6 atoms, 3,528 k-points): 12 s on 16 vCPUs (AMD EPYC).", "r²SCAN single point with electric field gradients (6 atoms, 1,694 k-points): 11 s on 4 vCPUs (AMD EPYC).", "r²SCAN single point (6 atoms, 810 k-points): 17 s on 4 vCPUs (AMD EPYC).", "Together these used 5.1 vCPU-minutes."]}}